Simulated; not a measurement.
{"formula": "Sr3Ga3Ge2", "space_group": "Cmcm", "property": "Bader charges", "method": {"name": "r²SCAN, with Bader's analysis of the density", "program": "our DFT code", "known_error": "In our tests on over 100 crystals, our DFT code's and VASP's mean charges of an element differed by 0.01 e in the median, and by about 0.3 e at most, in perchlorates, where our DFT code's match a calculation with all the electrons."}, "notes": ["Sites are numbered by element in the order of the structure's list, and are given only where an element's atoms differ by 0.05 e or more.", "A Bader charge is not an oxidation state: in a salt it's usually smaller, and in an alloy it also counts how the atoms share the space.", "Our own script averages the atoms' charges, and gives any maximum of the density on a bond between two like atoms of a non-metal or metalloid to those atoms.", "Electrons between the atoms, as in an electride, count as an atom's unless the density has a maximum there."], "structure": {"cell": {"a": 4.238, "b": 12.059, "c": 16.458}, "sites": [["Sr", "4c", 0, 0.042, 0.25], ["Sr", "8f", 0, 0.3412, 0.0926], ["Ga", "4c", 0, 0.7661, 0.25], ["Ga", "8f", 0, 0.0658, 0.0544], ["Ge", "8f", 0, 0.3635, 0.6185]], "relaxed_in": "r²SCAN", "starting_structure": "a calculated one from the Alexandria database"}, "values": {"mean_charges_e": {"Sr": 1.35, "Ga": -0.56, "Ge": -1.17}, "charges_of_unlike_sites_e": {"Ga1": -0.79, "Ga2": -0.45}, "mean_basin_volumes_Å3": {"Sr": 20.9, "Ga": 28.4, "Ge": 31.2}}, "ground_state": {"method": "r²SCAN", "program": "our DFT code", "energy_above_hull_meV_per_atom": 55, "magnetic_order": "none"}, "run_times": {"this_property": ["Our DFT code, r²SCAN single point with Bader charges (16 atoms, 192 k-points): 19 s on 16 vCPUs (AMD EPYC)."]}}